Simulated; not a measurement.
{"series": "interstitial O in a stack of Si₄O₅N₂ on Si(001), by its depth at interface 1, Si(001) under Si₄O₅N₂", "what_changes": "its depth, and with it the local bonds and strain, and the potential of any built-in field, which in a glass is an accident of this small cell", "about": "These values are gathered from the members' own records, and the series may have further members that aren't given here. A pair of members is compared in the methods that have both. The methods disagree on it if two put it in opposite orders, each by more than any stated margin, and it's otherwise too close to tell if one is within that margin. Signs are counted likewise. A percentage is null where the mean size is within the margin. Agreement between methods doesn't show that they're right.", "quantities": [{"quantity": "the formation energy of charge 0, in eV, with atoms exchanged with their elements", "methods_and_checks": ["Plane-wave PAW DFT, with waves that fade out about a cutoff of 510 eV and end at 561, the one k-point (¼, ¼, ¼) and 0.01 eV of Gaussian smearing. The meta-GGA r²SCAN and the screened hybrid HSE06 each relaxed all the atoms, at a fixed lattice. Each cell is a periodic stack of 200 to 350 atoms or so, and a charge's images are corrected for in a model of layered dielectrics. Each charge has the lowest form that a search found near that site with the charge kept at the defect. Where a level lies outside the stack's gap, one of its charges is only metastable, and may lie several eV over a form that gives its carrier to the bands. A layer's band edges are calculated apart, in the same functional on a k-mesh, and lined up by the potential at its inner atoms. They are the bulk material's, and lack a thin layer's confinement, though a monolayer's are those of the lone sheet. A crystal's have r²SCAN's shift from spin–orbit coupling, which nothing else has, and a glass's lie in the tails of its bands. Against 10 measured levels of dangling bonds at Si and SiC under SiO₂, HSE06 was 0.58 eV off on average (28% of the gap). That failed our check, as it did no better between like cases than predicting no change. On Si its +1/0 levels were on average 0.31 eV too low (28%), and its 0/−1 levels 0.13 eV too high (12%). On SiC those of a C adatom over a second-layer C, which may not be the measured centre, were 2.01 eV too high (62%). Against 46 measured levels of main-group defects in bulk crystals, placed in the middle of such stacks' channels, HSE06 gave a value for 43, and was 0.13 eV off on average (7% of the gap). That missed our marks, but beat predicting no change between like cases. Against 24 measured levels of transition metals placed likewise, HSE06 was 0.18 eV off on average (13% of the gap). That passed our check. Against 9 measured levels in insulators, which are less surely assigned, HSE06 gave a value for 7, and was 0.54 eV off on average (8% of the insulator's calculated gap), mostly too low. That missed our marks, but beat predicting no change between like cases. Against 36 measured valence offsets at insulators, HSE06 was 0.73 eV off on average (36% of their size), mostly too low. That missed our marks, but beat predicting no change between like cases. HSE06's isotropic hyperfine couplings were a median of 22% from 9 measured ones. That missed our marks, but beat predicting no change between like cases."], "members": [{"member": "5.4 Å into the Si from interface 1, Si(001) under Si₄O₅N₂ (started beside Si66)", "HSE06": -2.92, "HISS": -3.2, "r²SCAN": -3.08}, {"member": "2.3 Å into the Si from interface 1, Si(001) under Si₄O₅N₂ (started beside Si94)", "HSE06": -3.11, "HISS": -3.42, "r²SCAN": -3.25}, {"member": "1.4 Å into the Si from interface 1, Si(001) under Si₄O₅N₂ (started beside O213)", "note": "In HSE06's charge 0 the added atom has displaced one of the stack's own, which leaves O213 as the interstitial. ", "HSE06": -4.04, "HISS": -4.39, "r²SCAN": -4.2}, {"member": "0.6 Å into the Si from interface 1, Si(001) under Si₄O₅N₂ (started beside O231)", "note": "In HSE06's charge 0 the added atom has displaced one of the stack's own, which leaves O222 as the interstitial. ", "HSE06": -4.55, "HISS": -4.93, "r²SCAN": -4.74}, {"member": "0.6 Å into the Si from interface 1, Si(001) under Si₄O₅N₂ (started beside Si110)", "HSE06": -4.55, "HISS": -4.93, "r²SCAN": -4.74}, {"member": "0.1 Å into the amorphous Si₄O₅N₂ from interface 1, Si(001) under Si₄O₅N₂ (started beside O224)", "note": "In HSE06's charge −1 and −2 the defect's rebonding has left Si95 short of a bond, about 5 Å away and 3.7 Å into the Si from interface 1, Si(001) under Si₄O₅N₂. In charge −1 an unpaired electron is centred there. A carrier on such an atom counts as staying at the defect, but the place given and the model of the images don't follow it there. ", "HSE06": -3.87, "HISS": -4.2, "r²SCAN": -4.03}, {"member": "2.7 Å into the amorphous Si₄O₅N₂ from interface 1, Si(001) under Si₄O₅N₂ (started beside O212)", "note": "A cell of twice the area moves HSE06's energy of charge −1 by -0.36 eV, so the values aren't converged to better than that.", "HSE06": 0.2, "HISS": 0.06, "r²SCAN": 0.14}], "agreement": {"margin": 0.05, "all methods": {"on_each_member's_sign": {"agree": 7, "disagree": 0}, "on_each_pair's_order": {"agree": 20, "disagree": 0, "too_close_to_tell": 1}}, "HISS against HSE06": {"on_each_member's_sign": {"agree": 7, "disagree": 0}, "on_each_pair's_order": {"agree": 20, "disagree": 0, "too_close_to_tell": 1}, "mean_difference": -0.31, "mean_absolute_difference_as_percent_of_the_mean_size": 9.3, "mean_absolute_difference_in_changes_between_members_as_percent_of_their_mean_size": 5.2}, "r²SCAN against HSE06": {"on_each_member's_sign": {"agree": 7, "disagree": 0}, "on_each_pair's_order": {"agree": 20, "disagree": 0, "too_close_to_tell": 1}, "mean_difference": -0.151, "mean_absolute_difference_as_percent_of_the_mean_size": 4.6, "mean_absolute_difference_in_changes_between_members_as_percent_of_their_mean_size": 2.7}}}, {"quantity": "the formation energy of charge −1, in eV, with atoms exchanged with their elements and the Fermi level at the valence edge of Si", "methods_and_checks": ["Plane-wave PAW DFT, with waves that fade out about a cutoff of 510 eV and end at 561, the one k-point (¼, ¼, ¼) and 0.01 eV of Gaussian smearing. The meta-GGA r²SCAN and the screened hybrid HSE06 each relaxed all the atoms, at a fixed lattice. Each cell is a periodic stack of 200 to 350 atoms or so, and a charge's images are corrected for in a model of layered dielectrics. Each charge has the lowest form that a search found near that site with the charge kept at the defect. Where a level lies outside the stack's gap, one of its charges is only metastable, and may lie several eV over a form that gives its carrier to the bands. A layer's band edges are calculated apart, in the same functional on a k-mesh, and lined up by the potential at its inner atoms. They are the bulk material's, and lack a thin layer's confinement, though a monolayer's are those of the lone sheet. A crystal's have r²SCAN's shift from spin–orbit coupling, which nothing else has, and a glass's lie in the tails of its bands. Against 10 measured levels of dangling bonds at Si and SiC under SiO₂, HSE06 was 0.58 eV off on average (28% of the gap). That failed our check, as it did no better between like cases than predicting no change. On Si its +1/0 levels were on average 0.31 eV too low (28%), and its 0/−1 levels 0.13 eV too high (12%). On SiC those of a C adatom over a second-layer C, which may not be the measured centre, were 2.01 eV too high (62%). Against 46 measured levels of main-group defects in bulk crystals, placed in the middle of such stacks' channels, HSE06 gave a value for 43, and was 0.13 eV off on average (7% of the gap). That missed our marks, but beat predicting no change between like cases. Against 24 measured levels of transition metals placed likewise, HSE06 was 0.18 eV off on average (13% of the gap). That passed our check. Against 9 measured levels in insulators, which are less surely assigned, HSE06 gave a value for 7, and was 0.54 eV off on average (8% of the insulator's calculated gap), mostly too low. That missed our marks, but beat predicting no change between like cases. Against 36 measured valence offsets at insulators, HSE06 was 0.73 eV off on average (36% of their size), mostly too low. That missed our marks, but beat predicting no change between like cases. HSE06's isotropic hyperfine couplings were a median of 22% from 9 measured ones. That missed our marks, but beat predicting no change between like cases."], "members": [{"member": "0.2 Å into the Si from interface 1, Si(001) under Si₄O₅N₂ (started beside O224)", "note": "In HSE06's charge −1 and −2 the defect's rebonding has left Si95 short of a bond, about 5 Å away and 3.7 Å into the Si from interface 1, Si(001) under Si₄O₅N₂. In charge −1 an unpaired electron is centred there. A carrier on such an atom counts as staying at the defect, but the place given and the model of the images don't follow it there. ", "HSE06": 0.07, "HISS": 0.15, "r²SCAN": -0.55}, {"member": "3.1 Å into the amorphous Si₄O₅N₂ from interface 1, Si(001) under Si₄O₅N₂ (started beside O212)", "note": "A cell of twice the area moves HSE06's energy of charge −1 by -0.36 eV, so the values aren't converged to better than that.", "HSE06": 0.63, "HISS": 0.69, "r²SCAN": 0.05}], "agreement": {"margin": 0.05, "all methods": {"on_each_member's_sign": {"agree": 0, "disagree": 1, "too_close_to_tell": 1}, "on_each_pair's_order": {"agree": 1, "disagree": 0}}, "HISS against HSE06": {"on_each_member's_sign": {"agree": 2, "disagree": 0}, "on_each_pair's_order": {"agree": 1, "disagree": 0}, "mean_difference": 0.07, "mean_absolute_difference_as_percent_of_the_mean_size": 20.0, "mean_absolute_difference_in_changes_between_members_as_percent_of_their_mean_size": 3.6}, "r²SCAN against HSE06": {"on_each_member's_sign": {"agree": 0, "disagree": 1, "too_close_to_tell": 1}, "on_each_pair's_order": {"agree": 1, "disagree": 0}, "mean_difference": -0.6, "mean_absolute_difference_as_percent_of_the_mean_size": 171.4, "mean_absolute_difference_in_changes_between_members_as_percent_of_their_mean_size": 7.1}}}, {"quantity": "the level −1/−2, in eV over the valence edge of Si", "methods_and_checks": ["Plane-wave PAW DFT, with waves that fade out about a cutoff of 510 eV and end at 561, the one k-point (¼, ¼, ¼) and 0.01 eV of Gaussian smearing. The meta-GGA r²SCAN and the screened hybrid HSE06 each relaxed all the atoms, at a fixed lattice. Each cell is a periodic stack of 200 to 350 atoms or so, and a charge's images are corrected for in a model of layered dielectrics. Each charge has the lowest form that a search found near that site with the charge kept at the defect. Where a level lies outside the stack's gap, one of its charges is only metastable, and may lie several eV over a form that gives its carrier to the bands. A layer's band edges are calculated apart, in the same functional on a k-mesh, and lined up by the potential at its inner atoms. They are the bulk material's, and lack a thin layer's confinement, though a monolayer's are those of the lone sheet. A crystal's have r²SCAN's shift from spin–orbit coupling, which nothing else has, and a glass's lie in the tails of its bands. Against 10 measured levels of dangling bonds at Si and SiC under SiO₂, HSE06 was 0.58 eV off on average (28% of the gap). That failed our check, as it did no better between like cases than predicting no change. On Si its +1/0 levels were on average 0.31 eV too low (28%), and its 0/−1 levels 0.13 eV too high (12%). On SiC those of a C adatom over a second-layer C, which may not be the measured centre, were 2.01 eV too high (62%). Against 46 measured levels of main-group defects in bulk crystals, placed in the middle of such stacks' channels, HSE06 gave a value for 43, and was 0.13 eV off on average (7% of the gap). That missed our marks, but beat predicting no change between like cases. Against 24 measured levels of transition metals placed likewise, HSE06 was 0.18 eV off on average (13% of the gap). That passed our check. Against 9 measured levels in insulators, which are less surely assigned, HSE06 gave a value for 7, and was 0.54 eV off on average (8% of the insulator's calculated gap), mostly too low. That missed our marks, but beat predicting no change between like cases. Against 36 measured valence offsets at insulators, HSE06 was 0.73 eV off on average (36% of their size), mostly too low. That missed our marks, but beat predicting no change between like cases. HSE06's isotropic hyperfine couplings were a median of 22% from 9 measured ones. That missed our marks, but beat predicting no change between like cases."], "members": [{"member": "in charge −1, 0.2 Å into the Si from interface 1, Si(001) under Si₄O₅N₂; in charge −2, 0.2 Å into the Si from interface 1, Si(001) under Si₄O₅N₂ (started beside O224)", "note": "In HSE06 these two charges are never the lowest together. In HSE06's charge −1 and −2 the defect's rebonding has left Si95 short of a bond, about 5 Å away and 3.7 Å into the Si from interface 1, Si(001) under Si₄O₅N₂. In charge −1 an unpaired electron is centred there. A carrier on such an atom counts as staying at the defect, but the place given and the model of the images don't follow it there. ", "HSE06": 0.69, "HISS": 1.03, "TASK": 0.52, "r²SCAN": 0.49}, {"member": "in charge −1, 3.1 Å into the amorphous Si₄O₅N₂ from interface 1, Si(001) under Si₄O₅N₂; in charge −2, 3.5 Å into the amorphous Si₄O₅N₂ from interface 1, Si(001) under Si₄O₅N₂ (started beside O212)", "note": "A cell of twice the area moves HSE06's energy of charge −1 by -0.36 eV, so the values aren't converged to better than that.", "HSE06": 0.59, "HISS": 0.95, "TASK": 0.33, "r²SCAN": 0.34}], "agreement": {"margin": 0.05, "HISS against HSE06": {"on_each_member's_sign": {"agree": 2, "disagree": 0}, "on_each_pair's_order": {"agree": 1, "disagree": 0}, "mean_difference": 0.35, "mean_absolute_difference_as_percent_of_the_mean_size": 54.7, "mean_absolute_difference_in_changes_between_members_as_percent_of_their_mean_size": 20.0}, "TASK against HSE06": {"on_each_member's_sign": {"agree": 2, "disagree": 0}, "on_each_pair's_order": {"agree": 1, "disagree": 0}, "mean_difference": -0.215, "mean_absolute_difference_as_percent_of_the_mean_size": 33.6, "mean_absolute_difference_in_changes_between_members_as_percent_of_their_mean_size": 90.0}, "r²SCAN against HSE06": {"on_each_member's_sign": {"agree": 2, "disagree": 0}, "on_each_pair's_order": {"agree": 1, "disagree": 0}, "mean_difference": -0.225, "mean_absolute_difference_as_percent_of_the_mean_size": 35.2, "mean_absolute_difference_in_changes_between_members_as_percent_of_their_mean_size": 50.0}}}, {"quantity": "the formation energy of charge −2, in eV, with atoms exchanged with their elements and the Fermi level at the valence edge of Si", "methods_and_checks": ["Plane-wave PAW DFT, with waves that fade out about a cutoff of 510 eV and end at 561, the one k-point (¼, ¼, ¼) and 0.01 eV of Gaussian smearing. The meta-GGA r²SCAN and the screened hybrid HSE06 each relaxed all the atoms, at a fixed lattice. Each cell is a periodic stack of 200 to 350 atoms or so, and a charge's images are corrected for in a model of layered dielectrics. Each charge has the lowest form that a search found near that site with the charge kept at the defect. Where a level lies outside the stack's gap, one of its charges is only metastable, and may lie several eV over a form that gives its carrier to the bands. A layer's band edges are calculated apart, in the same functional on a k-mesh, and lined up by the potential at its inner atoms. They are the bulk material's, and lack a thin layer's confinement, though a monolayer's are those of the lone sheet. A crystal's have r²SCAN's shift from spin–orbit coupling, which nothing else has, and a glass's lie in the tails of its bands. Against 10 measured levels of dangling bonds at Si and SiC under SiO₂, HSE06 was 0.58 eV off on average (28% of the gap). That failed our check, as it did no better between like cases than predicting no change. On Si its +1/0 levels were on average 0.31 eV too low (28%), and its 0/−1 levels 0.13 eV too high (12%). On SiC those of a C adatom over a second-layer C, which may not be the measured centre, were 2.01 eV too high (62%). Against 46 measured levels of main-group defects in bulk crystals, placed in the middle of such stacks' channels, HSE06 gave a value for 43, and was 0.13 eV off on average (7% of the gap). That missed our marks, but beat predicting no change between like cases. Against 24 measured levels of transition metals placed likewise, HSE06 was 0.18 eV off on average (13% of the gap). That passed our check. Against 9 measured levels in insulators, which are less surely assigned, HSE06 gave a value for 7, and was 0.54 eV off on average (8% of the insulator's calculated gap), mostly too low. That missed our marks, but beat predicting no change between like cases. Against 36 measured valence offsets at insulators, HSE06 was 0.73 eV off on average (36% of their size), mostly too low. That missed our marks, but beat predicting no change between like cases. HSE06's isotropic hyperfine couplings were a median of 22% from 9 measured ones. That missed our marks, but beat predicting no change between like cases."], "members": [{"member": "0.2 Å into the Si from interface 1, Si(001) under Si₄O₅N₂ (started beside O224)", "note": "In HSE06's charge −1 and −2 the defect's rebonding has left Si95 short of a bond, about 5 Å away and 3.7 Å into the Si from interface 1, Si(001) under Si₄O₅N₂. In charge −1 an unpaired electron is centred there. A carrier on such an atom counts as staying at the defect, but the place given and the model of the images don't follow it there. ", "HSE06": 0.75, "HISS": 1.18, "r²SCAN": -0.06}, {"member": "3.5 Å into the amorphous Si₄O₅N₂ from interface 1, Si(001) under Si₄O₅N₂ (started beside O212)", "note": "A cell of twice the area moves HSE06's energy of charge −1 by -0.36 eV, so the values aren't converged to better than that.", "HSE06": 1.22, "HISS": 1.64, "r²SCAN": 0.39}], "agreement": {"margin": 0.05, "all methods": {"on_each_member's_sign": {"agree": 1, "disagree": 1}, "on_each_pair's_order": {"agree": 1, "disagree": 0}}, "HISS against HSE06": {"on_each_member's_sign": {"agree": 2, "disagree": 0}, "on_each_pair's_order": {"agree": 1, "disagree": 0}, "mean_difference": 0.425, "mean_absolute_difference_as_percent_of_the_mean_size": 43.1, "mean_absolute_difference_in_changes_between_members_as_percent_of_their_mean_size": 2.1}, "r²SCAN against HSE06": {"on_each_member's_sign": {"agree": 1, "disagree": 1}, "on_each_pair's_order": {"agree": 1, "disagree": 0}, "mean_difference": -0.82, "mean_absolute_difference_as_percent_of_the_mean_size": 83.2, "mean_absolute_difference_in_changes_between_members_as_percent_of_their_mean_size": 4.3}}}, {"quantity": "the level 0/−1, in eV over the valence edge of Si", "methods_and_checks": ["Plane-wave PAW DFT, with waves that fade out about a cutoff of 510 eV and end at 561, the one k-point (¼, ¼, ¼) and 0.01 eV of Gaussian smearing. The meta-GGA r²SCAN and the screened hybrid HSE06 each relaxed all the atoms, at a fixed lattice. Each cell is a periodic stack of 200 to 350 atoms or so, and a charge's images are corrected for in a model of layered dielectrics. Each charge has the lowest form that a search found near that site with the charge kept at the defect. Where a level lies outside the stack's gap, one of its charges is only metastable, and may lie several eV over a form that gives its carrier to the bands. A layer's band edges are calculated apart, in the same functional on a k-mesh, and lined up by the potential at its inner atoms. They are the bulk material's, and lack a thin layer's confinement, though a monolayer's are those of the lone sheet. A crystal's have r²SCAN's shift from spin–orbit coupling, which nothing else has, and a glass's lie in the tails of its bands. Against 10 measured levels of dangling bonds at Si and SiC under SiO₂, HSE06 was 0.58 eV off on average (28% of the gap). That failed our check, as it did no better between like cases than predicting no change. On Si its +1/0 levels were on average 0.31 eV too low (28%), and its 0/−1 levels 0.13 eV too high (12%). On SiC those of a C adatom over a second-layer C, which may not be the measured centre, were 2.01 eV too high (62%). Against 46 measured levels of main-group defects in bulk crystals, placed in the middle of such stacks' channels, HSE06 gave a value for 43, and was 0.13 eV off on average (7% of the gap). That missed our marks, but beat predicting no change between like cases. Against 24 measured levels of transition metals placed likewise, HSE06 was 0.18 eV off on average (13% of the gap). That passed our check. Against 9 measured levels in insulators, which are less surely assigned, HSE06 gave a value for 7, and was 0.54 eV off on average (8% of the insulator's calculated gap), mostly too low. That missed our marks, but beat predicting no change between like cases. Against 36 measured valence offsets at insulators, HSE06 was 0.73 eV off on average (36% of their size), mostly too low. That missed our marks, but beat predicting no change between like cases. HSE06's isotropic hyperfine couplings were a median of 22% from 9 measured ones. That missed our marks, but beat predicting no change between like cases."], "members": [{"member": "in charge 0, 0.1 Å into the amorphous Si₄O₅N₂ from interface 1, Si(001) under Si₄O₅N₂; in charge −1, 0.2 Å into the Si from interface 1, Si(001) under Si₄O₅N₂ (started beside O224)", "note": "In HSE06 these two charges are never the lowest together. In HSE06's charge −1 and −2 the defect's rebonding has left Si95 short of a bond, about 5 Å away and 3.7 Å into the Si from interface 1, Si(001) under Si₄O₅N₂. In charge −1 an unpaired electron is centred there. A carrier on such an atom counts as staying at the defect, but the place given and the model of the images don't follow it there. ", "HSE06": 3.94, "HISS": 4.36, "TASK": 4.03, "r²SCAN": 3.48}, {"member": "in charge 0, 2.7 Å into the amorphous Si₄O₅N₂ from interface 1, Si(001) under Si₄O₅N₂; in charge −1, 3.1 Å into the amorphous Si₄O₅N₂ from interface 1, Si(001) under Si₄O₅N₂ (started beside O212)", "note": "A cell of twice the area moves HSE06's energy of charge −1 by -0.36 eV, so the values aren't converged to better than that.", "HSE06": 0.43, "HISS": 0.63, "TASK": -0.23, "r²SCAN": -0.09}], "agreement": {"margin": 0.05, "HISS against HSE06": {"on_each_member's_sign": {"agree": 2, "disagree": 0}, "on_each_pair's_order": {"agree": 1, "disagree": 0}, "mean_difference": 0.31, "mean_absolute_difference_as_percent_of_the_mean_size": 14.2, "mean_absolute_difference_in_changes_between_members_as_percent_of_their_mean_size": 6.3}, "TASK against HSE06": {"on_each_member's_sign": {"agree": 1, "disagree": 1}, "on_each_pair's_order": {"agree": 1, "disagree": 0}, "mean_difference": -0.285, "mean_absolute_difference_as_percent_of_the_mean_size": 17.2, "mean_absolute_difference_in_changes_between_members_as_percent_of_their_mean_size": 21.4}, "r²SCAN against HSE06": {"on_each_member's_sign": {"agree": 1, "disagree": 1}, "on_each_pair's_order": {"agree": 1, "disagree": 0}, "mean_difference": -0.49, "mean_absolute_difference_as_percent_of_the_mean_size": 22.4, "mean_absolute_difference_in_changes_between_members_as_percent_of_their_mean_size": 1.7}}}]}